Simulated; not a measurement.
{"formula": "SmRh3Si2", "space_group": "P6/mmm", "property": "Bader charges", "method": {"name": "r²SCAN, with Bader's analysis of the density", "program": "our DFT code", "known_error": "In our tests on ten compounds of lanthanides with 4f in the core, our DFT code's charge on the lanthanide was 0.03 to 0.08 e higher than VASP's, and no other element's differed by more."}, "notes": ["A Bader charge is not an oxidation state: in a salt it's usually smaller, and in an alloy it also counts how the atoms share the space.", "Our own script averages the atoms' charges, and gives any maximum of the density on a bond between two like atoms of a non-metal or metalloid to those atoms.", "Electrons between the atoms, as in an electride, count as an atom's unless the density has a maximum there.", "The remaining notes are on the crystal's structure and ground state.", "A real form can lie above another if it is made at high pressure or temperature. DFT can also misrank two forms, as r²SCAN puts rutile above anatase, and hcp Co above bcc.", "Sm is calculated as trivalent, with its 4f electrons held in the core, so their moment and levels are left out. Its PAW file is pslibrary's, regenerated with an added f projector that was set by agreement with VASP."], "structure": {"cell": {"a": 5.536, "c": 3.639}, "sites": [["Sm", "1a", 0, 0, 0], ["Rh", "3g", 0.5, 0, 0.5], ["Si", "2c", "1/3", "2/3", 0]], "relaxed_in": "r²SCAN", "starting_structure": "a calculated one from the Materials Project"}, "values": {"mean_charges_e": {"Sm": 1.7, "Rh": -0.94, "Si": 0.56}, "mean_basin_volumes_Å3": {"Sm": 17.8, "Rh": 18.5, "Si": 11.7}}, "ground_state": {"method": "r²SCAN", "program": "our DFT code", "energy_above_hull_meV_per_atom": 45, "magnetic_order_without_4f_moments": "none"}, "notes_on_the_results": {"notes": ["The remaining notes are on the crystal's structure and ground state.", "The crystal lies 45 meV per atom above another structure of this formula, one built by analogy with a form of CeRh₃Si₂, in space group Imma."]}, "run_times": {"this_property": ["Our DFT code, r²SCAN single point with Bader charges (6 atoms, 1,134 k-points): 27 s on 4 vCPUs (AMD EPYC)."]}}